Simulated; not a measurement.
{"formula": "Ba4Ta2O9", "space_group": "P6_3/m", "property": "Seebeck coefficient against doping and temperature", "of": {"carriers": "electrons"}, "method": {"name": "Boltzmann equation at a constant relaxation time, on HSE06's bands with spin–orbit coupling, as our own script fitted them to its levels and r²SCAN's", "program": "The DFT code and BoltzTraP2 26.3.1", "known_error": "In our only tests with gaps over 1 eV in r²SCAN, on three oxides and TiCoSb, whose gaps reach 2.2 eV, it fell short of all 14 measured coefficients, typically by a third. Our checks add no k-points between the lines that a note describes, so a value can occasionally be off by several times what they show, above all where many bands cross near an edge, as in a supercell."}, "notes": ["Each mass is that of one parabolic band with as many electrons and the same conductivity or Seebeck coefficient.", "The values without an axis are for grains of all orientations side by side.", "While one sign of carrier conducts, the coefficient depends on how the relaxation time changes with energy, and not on its length. The second set of values has scattering in proportion to the density of states, which in doped crystals missed measurements by more, nearly always falling short, and sometimes had the wrong sign.", "The highest power factor is sought among the dopings of 10¹⁷ to 10²¹ per cm³ that give the coefficient the carriers' own sign, and leave the Fermi level within 0.5 eV of the gap.", "Doping only moves the Fermi level in the static crystal's bands, which is crude at 10²¹ per cm³. Phonon drag and polarons are left out, and whether the crystal can be so doped or so heated isn't calculated.", "The remaining notes are on the crystal's structure and ground state.", "In a wide-gap oxide of Ti, V, Nb, Ta, Mo or W, the gap in r²SCAN is typically 0 to 15% below the measured edge of absorption, by our tests."], "values": {"net_doping_per_cm3": [1e+18, 1e+19, 1e+20, 1e+21], "seebeck_coefficient_microvolt_per_K": {"300 K": [-592, -395, -210, -57], "600 K": [-682, -484, -288, -108], "900 K": [-730, -532, -334, -146]}, "seebeck_coefficient_with_scattering_by_density_of_states_microvolt_per_K": {"300 K": [-482, -289, -134, -10], "600 K": [-606, -408, -218, -51], "900 K": [-666, -468, -272, -90]}, "seebeck_coefficient_by_axis_microvolt_per_K": {"a": {"300 K": [-594, -397, -211, -54], "600 K": [-680, -481, -285, -103], "900 K": [-727, -529, -332, -144]}, "c": {"300 K": [-588, -392, -208, null], "600 K": [-686, -488, -293, null], "900 K": [null, null, null, null]}}, "conductivity_over_relaxation_time_1e18_per_ohm_m_s": {"300 K": [0.032, 0.32, 3.1, 24], "600 K": [0.025, 0.25, 2.4, 19], "900 K": [0.019, 0.19, 1.9, 15]}, "conductivity_over_relaxation_time_by_axis_1e18_per_ohm_m_s": {"a": {"300 K": [0.032, 0.31, 3.1, 24], "600 K": [0.025, 0.25, 2.4, 18], "900 K": [0.018, 0.18, 1.8, 14]}, "c": {"300 K": [0.033, 0.33, 3.2, null], "600 K": [0.026, 0.26, 2.5, null], "900 K": [null, null, null, null]}}, "fermi_level_above_the_conduction_band_bottom_eV": {"300 K": [-0.1, -0.04, 0.03, 0.15], "600 K": [-0.28, -0.16, -0.03, 0.13], "900 K": [-0.48, -0.3, -0.12, 0.09]}, "conductivity_mass_in_electron_masses": {"300 K": [0.88, 0.88, 0.91, 1.2], "600 K": [1.1, 1.1, 1.2, 1.5], "900 K": [1.5, 1.5, 1.5, 1.9]}, "seebeck_mass_in_electron_masses": {"300 K": [2.1, 2.2, 2.3, 1.9], "600 K": [2.2, 2.2, 2.1, 2.0], "900 K": [2.1, 2.1, 2.1, 2.0]}, "highest_power_factor_over_relaxation_time_1e10_W_per_m_K2_s": {"300 K": 15, "600 K": 28, "900 K": 34}, "doping_at_that_power_factor_per_cm3": {"300 K": 2e+20, "600 K": 4e+20, "900 K": 6e+20}, "seebeck_coefficient_at_that_power_factor_microvolt_per_K": {"300 K": -149, "600 K": -176, "900 K": -185}, "gap_of_these_bands_eV": 5.58}, "structure": {"cell": {"a": 6.095, "c": 16.527}, "sites": [["Ba", "2a", 0, 0, 0.25], ["Ba", "2b", 0, 0, 0], ["Ba", "4f", "1/3", "2/3", 0.1336], ["Ta", "4f", "1/3", "2/3", 0.6596], ["O", "6h", 0.4739, 0.046, 0.25], ["O", "12i", 0.1089, 0.3562, 0.6084]], "relaxed_in": "r²SCAN", "starting_structure": "a calculated one from the Materials Project"}, "ground_state": {"method": "r²SCAN", "program": "dft", "energy_above_hull_meV_per_atom": 0, "magnetic_order": "none"}, "notes_on_the_results": {"notes": ["The bands are r²SCAN's, corrected by a fit to HSE06's own levels at 33 k-points. Near the edges the fit misses a point that is left out of it by about 5 meV, on average.", "The bands have a gap of 5.58 eV, against a gap of 4.58 eV in r²SCAN with spin–orbit coupling.", "The sums count the calculated bands' states within 1.2 eV of the band edges, with BoltzTraP2's limit on the Fermi function's argument (fd._FD_XMAX) set to 60. For the second set, our script finds the mean squared velocity at each energy in bins of 0.005 meV, on up to eight randomly shifted k-meshes.", "BoltzTraP2 interpolated the bands from 105 k-points that symmetry leaves distinct, and misses further points near the edges by about 3 meV. The crystal's lattice planes lie up to 16.5 Å apart, so each k-point near a band edge was put on a line of 12 across the zone, at right angles to those planes. As a check, the sums were repeated with lines of half as many, and with a Fourier series that is smoother from one line to the next, each time with other random shifts. That changes the given tables of Seebeck coefficients and conductivities by 5% or less, with a coefficient's size taken as at least 86 μV/K and at most 500. Any that it changes by over 5%, or doesn't give, is null, as is an axis's coefficient wherever its conductivity is. So is any mass or power factor that rests on one, or itself changes by over 10%, or whose best doping isn't settled."]}, "run_times": {"this_property": ["r²SCAN+SOC single point with band energies, 7 runs (30 atoms, 32 k-points): from 19 s (bands at 3 k-points) to 82 s (bands at 36 k-points) on 16 vCPUs, summing to 5.5 min.", "Gaussian-process model of a hybrid's correction to the bands, 3 runs: 1 to 2 s each on 4 vCPUs (AMD EPYC), summing to 4 s.", "HSE06+SOC single point with band energies, 5 runs (30 atoms, 9 k-points, bands at 6 k-points, light settings): 1.9 to 2.3 min each on 32 vCPUs (AMD EPYC), summing to 11 min.", "BoltzTraP2, band interpolation and Boltzmann transport, 3 runs (30 atoms, 34 bands): from 28 s (105 irreducible k-points) to 55 s (72 irreducible k-points) on 4 vCPUs, summing to 2.0 min.", "Together these used 7.4 vCPU-hours."]}}